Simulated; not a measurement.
{"material": "amorphous SiO₂/largely crystalline HfO₂ with an oxide layer of 75% Ti and 25% Ge", "family": "dipole layers between amorphous silica and largely crystalline hafnia", "design": {"dopant": "Ti", "codopant": "Ge", "share": 25}, "added_cations_1e14_per_cm2": {"Ge": 1.81, "Ti": 5.44}, "method": "Learned potentials made this structure. NEP89 quenched the two films, and PET-MAD relaxed them, and then, with every mass set to 25 u, melted the middle of the stack at 5000 K, held it at 3200 K for 4.5 ps, cooled it to 1400 K in 9 ps and then to 100 K, and relaxed it. r²SCAN at 500 eV (PAW, Γ point, dipole correction) then relaxed it for up to 12 steps, towards 0.12 eV/Å. Atoms tagged 0 stayed where the potentials put them, and those tagged 2 moved as one body. The undoped stacks' and crystalline oxides' values were calculated beforehand in the DFT code, with the same PAW files. A threshold shift is the vacuum step of a blank, which is the same stack with a layer of HfO₂, less this stack's.", "check_against_measurements": "This method missed its check: for six elements, differences between mean shifts were 0.32 V off, where 0.25 was allowed and predicting no change gives 0.44. That supports a large change's direction, and not its size. The other quantities are unchecked. No measured shift was compared for Ge. Measured with Ti alone, in other stacks: about +0.25 V for 1 nm of its oxide (Maeng et al., Applied Physics Letters 96, 082905, 2010).", "limits": "There is no silicon channel, gate metal or fixed charge, and the layer was put at the interface by hand. The potentials have no explicit long-range electrostatics. PET-MAD's energies favour large dipoles more than r²SCAN's do, so it probably exaggerates differences between layers. The slab's free faces can set its gap. The melt's height is fixed by an assumed volume for each oxide, which the added thickness mostly repeats.", "note": "This is one small glass. Its step scatters from glass to glass by 0.6 to 1.2 V, depending on the layer, so only the mean of many is a prediction. A state's shares are as the DFT code divides it among the atoms, and another division would give other shares.", "zero_of_the_shifts": "The blank only adds HfO₂ to HfO₂, which should shift nothing, yet its vacuum step lies 0.26 ± 0.05 V from that of the stack with no layer, for an unknown cause. So the zero of these shifts is unsure by about that much, and those from the blank were mostly more negative than the measured ones. This layer's mean shift is negative from the blank and positive from the stack with no layer, so the calculation doesn't show which way it moves a threshold.", "threshold_shift_of_all_cells_V": {"mean": -0.078, "standard_error": 0.054, "cells": 124, "mean_from_the_stack_with_no_layer": 0.187}, "r2SCAN": {"vacuum_step_hafnia_less_silica_eV": -1.503, "slab_gap_eV": 3.55, "highest_filled_state_shares": {"O": 0.95, "Si": 0.0, "Hf": 0.05, "Ge": 0.0, "Ti": 0.0}, "lowest_empty_state_shares": {"O": 0.22, "Si": 0.0, "Hf": 0.05, "Ge": 0.01, "Ti": 0.72}, "threshold_shift_V": -0.326, "largest_force_left_eV_per_angstrom": 0.115, "dopants": {"Ge": {"effective_coordination_number": 4.44, "oxygen_bond_angstrom": 1.813, "share_of_its_oxygens_on_Si": 0.11, "share_of_its_oxygens_on_Hf": 0.78}, "Ti": {"effective_coordination_number": 4.58, "oxygen_bond_angstrom": 1.895, "share_of_its_oxygens_on_Si": 0.24, "share_of_its_oxygens_on_Hf": 0.64}}, "Si_O_Si_bridges": 42, "oxygens_on_one_Si": 12, "O_O_bonds": 0}, "structure_from_the_learned_potentials": {"cell_angstrom": [10.5, 10.5, 29.0], "elements": "O O Si O O Si O O O O Si Si O Si O O Si Si Si O Si O O O Si Si O O O O Si Si O O O O Si O O O O O Si O Si Si O Si O O O O Si O O O O O O O O Si O Si Si Si O O Si O O O O O Hf O O O O O O Hf Hf Hf Hf O Hf Hf O O O O O O O Hf O Hf O O O O O O Hf O Hf Hf O O Hf O Hf O O O O O Hf Hf Hf O O Hf O O O Hf O O O Hf Hf O O Hf O O O O Hf Hf O O O O Ge O O O O Ge Ti Ti O Ti Ti O O O O O Ti O O O O Ti", "tags": "100111001101111001110010100101000110100000010100001100010110011111110101211221212111122111112222212112211222112221221111111122221112212212112222111111111111111111111111", "positions_angstrom": [[2.832, 6.417, 13.145], [4.109, 6.675, 7.48], [1.584, 4.051, 8.003], [0.167, 9.714, 9.992], [7.377, 5.987, 10.793], [0.112, 2.645, 13.161], [2.352, 7.379, 5.726], [8.678, 5.124, 7.62], [4.969, 1.137, 10.307], [8.299, 3.783, 9.592], [1.629, 8.667, 6.447], [6.312, 8.568, 13.719], [3.192, 8.078, 15.501], [1.592, 8.945, 9.648], [8.234, 5.946, 15.822], [1.655, 8.47, 8.073], [7.398, 9.168, 8.536], [2.063, 3.29, 10.799], [9.298, 9.448, 10.832], [2.552, 1.958, 10.011], [3.836, 0.393, 6.305], [2.869, 3.189, 7.535], [2.82, 5.642, 15.761], [0.127, 3.354, 7.839], [3.892, 3.519, 13.208], [7.943, 5.652, 6.256], [7.91, 9.407, 5.436], [1.714, 7.765, 10.759], [6.96, 10.434, 7.616], [0.763, 2.99, 11.728], [5.672, 6.67, 7.899], [6.789, 10.482, 5.995], [5.194, 10.15, 5.755], [2.864, 9.928, 9.882], [7.082, 8.166, 12.371], [5.534, 3.272, 6.661], [8.08, 6.989, 11.827], [0.074, 8.82, 5.959], [6.182, 8.06, 8.595], [6.534, 6.389, 6.568], [7.602, 4.289, 5.384], [2.514, 9.981, 6.053], [3.943, 3.288, 6.305], [4.962, 7.719, 13.802], [9.007, 8.393, 6.162], [7.04, 6.985, 16.074], [3.984, 0.674, 7.91], [2.973, 6.073, 6.474], [8.116, 2.613, 7.286], [3.692, 1.853, 5.551], [0.209, 3.993, 14.21], [1.702, 4.327, 9.61], [9.042, 3.619, 8.134], [3.614, 4.779, 5.651], [7.008, 1.477, 5.351], [3.144, 3.92, 11.81], [8.846, 6.849, 5.609], [2.851, 3.155, 14.404], [2.627, 9.185, 13.18], [8.65, 8.45, 7.76], [5.913, 5.393, 8.868], [3.596, 0.816, 9.5], [9.159, 10.381, 12.153], [8.242, 1.027, 12.905], [5.717, 2.076, 11.409], [6.925, 4.664, 9.973], [9.034, 2.454, 12.946], [6.051, 3.556, 10.782], [7.038, 2.917, 6.12], [7.95, 9.678, 9.945], [1.665, 5.462, 7.225], [4.821, 2.27, 12.756], [0.537, 5.931, 23.643], [6.976, 0.328, 17.566], [2.789, 4.131, 19.468], [8.177, 7.672, 21.634], [5.457, 0.677, 21.829], [7.876, 0.665, 14.445], [8.222, 2.42, 23.589], [4.04, 9.454, 19.96], [0.532, 2.431, 23.648], [5.475, 2.555, 18.042], [2.86, 7.739, 19.5], [9.691, 5.756, 14.55], [5.444, 5.91, 18.264], [0.53, 9.433, 23.65], [6.929, 4.171, 23.216], [8.068, 7.66, 19.48], [9.332, 9.364, 19.974], [1.79, 3.649, 17.734], [4.469, 7.781, 18.214], [6.874, 2.288, 19.486], [8.177, 4.169, 21.631], [8.221, 9.417, 23.595], [5.456, 4.176, 21.826], [1.679, 7.682, 23.22], [0.207, 0.679, 21.832], [2.876, 0.718, 19.576], [2.927, 7.688, 21.634], [5.72, 2.035, 16.072], [9.695, 4.221, 18.17], [8.177, 0.668, 21.636], [5.456, 7.68, 21.828], [9.322, 2.396, 19.939], [1.708, 3.994, 15.779], [0.204, 7.681, 21.833], [4.341, 2.427, 22.115], [6.928, 7.672, 23.219], [4.434, 0.697, 18.228], [4.111, 2.498, 19.925], [1.677, 0.681, 23.223], [8.226, 5.916, 23.589], [9.592, 2.426, 22.118], [9.603, 0.531, 18.168], [5.78, 2.425, 23.643], [2.973, 9.433, 23.594], [0.399, 5.844, 16.46], [1.522, 0.528, 18.11], [8.038, 4.13, 19.484], [1.362, 7.74, 15.965], [0.274, 2.269, 18.352], [0.712, 1.258, 13.741], [1.519, 5.904, 19.215], [8.025, 0.561, 19.422], [2.928, 4.179, 21.63], [2.978, 5.932, 23.584], [2.975, 2.434, 23.592], [9.594, 5.925, 22.117], [6.822, 5.985, 19.753], [6.781, 9.331, 19.529], [3.997, 5.924, 19.93], [9.59, 9.428, 22.121], [6.926, 0.672, 23.221], [5.192, 9.628, 16.296], [5.784, 5.925, 23.64], [4.345, 5.928, 22.112], [9.341, 5.901, 19.947], [0.206, 4.176, 21.832], [1.578, 2.425, 19.877], [1.48, 9.414, 20.001], [1.682, 4.179, 23.218], [4.34, 9.429, 22.119], [5.779, 9.424, 23.647], [2.927, 0.686, 21.637], [7.018, 1.277, 11.887], [0.451, 7.262, 14.096], [1.13, 0.657, 15.35], [0.607, 2.109, 16.212], [5.576, 6.252, 16.061], [2.874, 0.4, 15.292], [9.324, 7.856, 11.233], [10.446, 5.888, 18.355], [6.479, 0.481, 15.723], [0.356, 9.501, 18.595], [5.647, 10.061, 13.914], [4.131, 6.225, 14.588], [3.841, 9.54, 14.599], [0.505, 9.589, 15.86], [1.698, 8.218, 17.881], [8.615, 6.03, 12.992], [7.254, 8.209, 15.014], [9.762, 7.592, 18.173], [5.355, 9.552, 18.175], [7.046, 7.461, 17.639], [4.265, 4.22, 18.016], [4.791, 4.75, 13.769], [6.758, 4.248, 17.918], [1.813, 7.698, 12.608]]}, "structure_after_r2SCAN": {"cell_angstrom": [10.5, 10.5, 29.0], "elements": "O O Si O O Si O O O O Si Si O Si O O Si Si Si O Si O O O Si Si O O O O Si Si O O O O Si O O O O O Si O Si Si O Si O O O O Si O O O O O O O O Si O Si Si Si O O Si O O O O O Hf O O O O O O Hf Hf Hf Hf O Hf Hf O O O O O O O Hf O Hf O O O O O O Hf O Hf Hf O O Hf O Hf O O O O O Hf Hf Hf O O Hf O O O Hf O O O Hf Hf O O Hf O O O O Hf Hf O O O O Ge O O O O Ge Ti Ti O Ti Ti O O O O O Ti O O O O Ti", "tags": "100111001101111001110010100101000110100000010100001100010110011111110101211221212111122111112222212112211222112221221111111122221112212212112222111111111111111111111111", "positions_angstrom": [[3.067, 6.303, 12.968], [4.109, 6.675, 7.48], [1.584, 4.051, 8.003], [0.24, 9.716, 9.959], [7.37, 5.899, 10.796], [0.277, 2.455, 13.072], [2.352, 7.379, 5.726], [8.678, 5.124, 7.62], [5.096, 0.972, 10.253], [8.311, 3.76, 9.588], [1.629, 8.667, 6.447], [6.518, 8.421, 13.631], [3.438, 7.91, 15.382], [1.644, 8.92, 9.635], [8.403, 5.688, 15.609], [1.655, 8.47, 8.073], [7.398, 9.168, 8.536], [2.167, 3.224, 10.753], [9.362, 9.373, 10.746], [2.688, 1.911, 9.98], [3.836, 0.393, 6.305], [2.869, 3.189, 7.535], [2.926, 5.523, 15.564], [0.127, 3.354, 7.839], [4.039, 3.361, 13.13], [7.943, 5.652, 6.256], [7.91, 9.407, 5.436], [1.762, 7.692, 10.69], [6.96, 10.434, 7.616], [0.862, 2.859, 11.637], [5.672, 6.67, 7.899], [6.789, 10.482, 5.995], [5.194, 10.15, 5.755], [2.937, 9.86, 9.895], [7.303, 8.079, 12.289], [5.534, 3.272, 6.661], [8.236, 6.881, 11.7], [0.074, 8.82, 5.959], [6.182, 8.06, 8.595], [6.534, 6.389, 6.568], [7.602, 4.289, 5.384], [2.514, 9.981, 6.053], [3.943, 3.288, 6.305], [5.178, 7.561, 13.659], [9.007, 8.393, 6.162], [7.234, 6.742, 15.915], [3.984, 0.674, 7.91], [2.973, 6.073, 6.474], [8.116, 2.613, 7.286], [3.692, 1.853, 5.551], [0.4, 3.794, 14.109], [1.76, 4.292, 9.609], [9.042, 3.619, 8.134], [3.614, 4.779, 5.651], [7.008, 1.477, 5.351], [3.239, 3.823, 11.787], [8.846, 6.849, 5.609], [3.04, 2.98, 14.346], [2.83, 9.049, 13.052], [8.65, 8.45, 7.76], [5.913, 5.393, 8.868], [3.681, 0.734, 9.498], [9.263, 10.231, 12.119], [8.369, 0.909, 12.829], [5.831, 1.95, 11.323], [6.912, 4.61, 9.941], [9.194, 2.306, 12.898], [6.057, 3.447, 10.695], [7.038, 2.917, 6.12], [7.995, 9.688, 9.922], [1.665, 5.462, 7.225], [4.925, 2.099, 12.662], [0.756, 5.645, 23.476], [7.099, 0.382, 17.48], [3.025, 3.849, 19.302], [8.396, 7.386, 21.468], [5.676, 0.391, 21.663], [8.026, 0.544, 14.371], [8.441, 2.134, 23.422], [4.26, 9.168, 19.794], [0.751, 2.145, 23.482], [5.712, 2.229, 17.935], [3.069, 7.443, 19.337], [9.891, 5.559, 14.381], [5.662, 5.608, 18.091], [0.749, 9.148, 23.483], [7.149, 3.886, 23.049], [8.289, 7.391, 19.31], [9.538, 9.103, 19.816], [1.98, 3.408, 17.601], [4.675, 7.495, 18.057], [7.078, 2.065, 19.449], [8.396, 3.884, 21.464], [8.441, 9.131, 23.428], [5.676, 3.891, 21.659], [1.898, 7.396, 23.054], [0.426, 0.393, 21.666], [3.049, 0.434, 19.42], [3.146, 7.402, 21.467], [5.763, 1.844, 15.89], [9.9, 3.95, 18.021], [8.396, 0.383, 21.47], [5.676, 7.394, 21.661], [9.543, 2.109, 19.768], [1.871, 3.807, 15.676], [0.424, 7.396, 21.667], [4.56, 2.142, 21.949], [7.147, 7.386, 23.052], [4.57, 0.411, 18.071], [4.333, 2.215, 19.757], [1.896, 0.396, 23.057], [8.446, 5.63, 23.423], [9.812, 2.14, 21.951], [9.785, 0.25, 17.99], [6.0, 2.139, 23.476], [3.192, 9.147, 23.427], [0.567, 5.601, 16.324], [1.7, 0.245, 17.952], [8.24, 3.858, 19.326], [1.621, 7.469, 15.823], [0.479, 1.996, 18.191], [0.916, 1.068, 13.602], [1.736, 5.637, 19.057], [8.239, 0.34, 19.272], [3.147, 3.894, 21.463], [3.197, 5.646, 23.418], [3.194, 2.149, 23.425], [9.814, 5.64, 21.95], [7.044, 5.704, 19.581], [7.01, 9.087, 19.282], [4.222, 5.638, 19.764], [9.81, 9.143, 21.954], [7.145, 0.386, 23.054], [5.46, 9.402, 16.194], [6.003, 5.64, 23.473], [4.564, 5.643, 21.945], [9.566, 5.636, 19.789], [0.426, 3.891, 21.665], [1.794, 2.142, 19.712], [1.691, 9.137, 19.85], [1.901, 3.893, 23.052], [4.559, 9.143, 21.952], [5.999, 9.139, 23.48], [3.147, 0.4, 21.47], [7.166, 1.218, 11.809], [0.678, 7.056, 13.97], [1.338, 0.429, 15.204], [0.79, 1.869, 16.07], [5.756, 6.038, 15.9], [3.091, 0.224, 15.174], [9.403, 7.753, 10.988], [10.65, 5.623, 18.208], [6.629, 0.359, 15.616], [0.55, 9.229, 18.445], [5.844, 9.907, 13.816], [4.311, 6.078, 14.427], [4.04, 9.376, 14.454], [0.758, 9.337, 15.675], [1.907, 7.946, 17.737], [8.886, 5.918, 12.806], [7.456, 8.002, 14.903], [9.971, 7.334, 18.029], [5.512, 9.278, 18.056], [7.278, 7.16, 17.486], [4.478, 3.935, 17.845], [4.97, 4.581, 13.658], [6.971, 3.939, 17.758], [1.984, 7.57, 12.51]]}, "run_times": ["melt and quench of 2 cells with the learned potential PET-MAD, 64 runs (168 atoms): 2,078 to 5,121 s each on 4 vCPUs (AMD EPYC, Intel Xeon).", "r²SCAN relaxation, 128 runs (168 atoms): 101 to 669 s each on 16 vCPUs (AMD EPYC, Intel Xeon).", "HSE06 single point, 4 runs (168 atoms): 376 to 597 s each on 16 vCPUs (AMD EPYC)."]}